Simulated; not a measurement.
{"formula": "AgHBr3", "space_group": "P-1", "property": "band gap", "method": {"name": "HSE06, without phonons or spin–orbit coupling, but for the values that name the coupling", "program": "dft", "known_error": "In our tests on 80 compounds of Cu or Ag, HSE06 missed the measured gap by 0.35 eV on average, and was usually too narrow."}, "notes": ["Coordinates of k are in the reciprocal axes of the conventional cell."], "caution": "The crystal's structure or ground state is in some doubt; see the notes after the results.", "values": {"band_gap_eV": 2.32, "gap_type": "indirect, but nearly direct", "valence_top_at": "zone-boundary point k = (0, 0, 0.5)", "conduction_bottom_at": "zone-boundary point k = (0.5, 0, 0.5)", "least_direct_gap_eV": 2.35, "least_direct_gap_at": "zone-boundary point k = (0, 0, 0.5)", "band_gap_with_spin_orbit_eV": 2.29}, "structure": {"cell": {"a": 4.154, "b": 5.026, "c": 12.325, "alpha": 73.7, "beta": 81.35, "gamma": 90.23}, "sites": [["Ag", "2i", 0.1178, 0.2195, 0.0447], ["H", "2i", 0.2244, 0.1923, 0.6717], ["Br", "2i", 0.0843, 0.6172, 0.5628], ["Br", "2i", 0.2943, 0.6713, 0.1156], ["Br", "2i", 0.3382, 0.9183, 0.723]], "relaxed_in": "r²SCAN+rVV10", "starting_structure": "a calculated one from the Alexandria database"}, "ground_state": {"method": "r²SCAN+rVV10", "program": "dft", "energy_above_hull_meV_per_atom": 41, "band_gap_eV": 1.4, "magnetic_order": "none"}, "notes_on_the_results": {"notes": ["The gap with spin–orbit coupling is HSE06's, less the 0.03 eV that the coupling takes from the gap in r²SCAN on this structure.", "The remaining notes are on the crystal's structure and ground state.", "The crystal's relaxation moved far from the starting structure."]}, "run_times": {"this_property": ["HSE06 single point with band energies (10 atoms, 64 k-points, bands at 3 k-points): 35 s on 16 vCPUs (Intel Xeon).", "r²SCAN single point (10 atoms, 50 k-points): 11 s on 4 vCPUs (Intel Xeon).", "r²SCAN single point (10 atoms, 180 k-points): 12 s on 16 vCPUs (Intel Xeon).", "r²SCAN single point with band energies, 2 runs (10 atoms, 50 k-points): 8 s (bands at 75 k-points) and 19 s (bands at 156 k-points) on 16 vCPUs (Intel Xeon).", "r²SCAN+SOC single point with band energies (10 atoms, 50 k-points, with a search for the band edges over many further k-points): 19 s on 16 vCPUs (Intel Xeon).", "Together these used 26 vCPU-minutes.", "Of these, the runs added for a study of the band edges with spin–orbit coupling (methods run: r²SCAN, r²SCAN+SOC) used 16 vCPU-minutes.", "A calculation may also rest on runs that weren't added for it."]}}